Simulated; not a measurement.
{"formula": "Y2CoPtSi4", "space_group": "Amm2", "property": "Bader charges", "method": {"name": "r²SCAN, with Bader's analysis of the density", "program": "our DFT code", "known_error": "In our tests on over 100 crystals, our DFT code's and VASP's mean charges of an element differed by 0.01 e in the median, and by about 0.3 e at most, in perchlorates, where our DFT code's match a calculation with all the electrons."}, "notes": ["Sites are numbered by element in the order of the structure's list, and are given only where an element's atoms differ by 0.05 e or more.", "A Bader charge is not an oxidation state: in a salt it's usually smaller, and in an alloy it also counts how the atoms share the space.", "Our own script averages the atoms' charges, and gives any maximum of the density on a bond between two like atoms of a non-metal or metalloid to those atoms.", "Electrons between the atoms, as in an electride, count as an atom's unless the density has a maximum there.", "The values leave out spin–orbit coupling.", "The remaining notes are on the crystal's structure and ground state.", "r²SCAN puts the magnetic metals Cr, Fe and Co too low in energy beside many of their compounds, so one that has been made can seem unstable, most of all where that element is among its competing phases."], "values": {"mean_charges_e": {"Y": 1.72, "Co": -1.04, "Pt": -2.3, "Si": -0.03}, "charges_of_unlike_sites_e": {"Y1": 1.75, "Y2": 1.7, "Si1": 0.55, "Si2": -0.68, "Si3": -0.51, "Si4": 0.54}, "mean_basin_volumes_Å3": {"Y": 14.9, "Co": 15.2, "Pt": 25.0, "Si": 16.6}}, "structure": {"cell": {"a": 4.048, "b": 4.066, "c": 16.562}, "sites": [["Y", "2a", 0, 0, 0], ["Y", "2b", 0.5, 0, 0.2099], ["Co", "2a", 0, 0, 0.7824], ["Pt", "2b", 0.5, 0, 0.4283], ["Si", "2a", 0, 0, 0.3459], ["Si", "2a", 0, 0, 0.6483], ["Si", "2b", 0.5, 0, 0.5705], ["Si", "2b", 0.5, 0, 0.8455]], "relaxed_in": "r²SCAN", "starting_structure": "a calculated one from the Open Quantum Materials Database"}, "ground_state": {"method": "r²SCAN", "program": "our DFT code", "energy_above_hull_meV_per_atom": 36, "magnetic_order": "none"}, "run_times": {"this_property": ["Our DFT code, r²SCAN single point with Bader charges (8 atoms, 630 k-points): 46 s on 4 vCPUs (AMD EPYC)."]}}